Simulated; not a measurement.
{"formula": "Mg2Au", "space_group": "Pnma", "property": "electric field gradients and quadrupole couplings", "method": {"name": "r²SCAN", "program": "dft", "known_error": "These runs use's own PAW data, which differ from the ground state's."}, "notes": ["The gradients are for atoms at rest. Vzz is the tensor's principal value of largest size. A coupling is the size of eQVzz/h, for the isotope's tabulated quadrupole moment Q (Stone, IAEA, INDC(NDS)-0833, 2021). A site's number counts its element's sites in the structure's order.", "Spin–orbit coupling is left out, which can move the gradients at and beside Au. In our tests it moved some heavy elements' by next to nothing, and Bi's in Bi₂Se₃ by over half."], "caution": "Some of these results are doubtful; see the notes after them.", "values": {"sites": {"Mg1": {"Vzz_1e21_V_per_m2": 0.65, "asymmetry": 0.01, "isotope": "25Mg", "quadrupole_coupling_size_MHz": 3.11, "highest_NQR_line_MHz": 0.934}, "Mg2": {"Vzz_1e21_V_per_m2": 0.87, "asymmetry": 0.44, "isotope": "25Mg", "quadrupole_coupling_size_MHz": 4.21, "highest_NQR_line_MHz": 1.22}, "Au": {"Vzz_1e21_V_per_m2": 10.7, "asymmetry": 0.35, "Vzz_axis": "at 89° to its shortest bond (to Mg)", "isotope": "197Au", "quadrupole_coupling_size_MHz": 141, "highest_NQR_line_MHz": 71.9}}}, "structure": {"cell": {"a": 6.098, "b": 4.447, "c": 8.403}, "sites": [["Mg", "4c", 0.0389, 0.25, 0.1998], ["Mg", "4c", 0.1709, 0.25, 0.5619], ["Au", "4c", 0.2268, 0.25, 0.8839]], "relaxed_in": "r²SCAN", "starting_structure": "a measured one from the Crystallography Open Database"}, "ground_state": {"method": "r²SCAN", "program": "dft", "energy_above_hull_meV_per_atom": 0, "magnetic_order": "none"}, "notes_on_the_results": {"notes": ["At Au, a coarser mesh of k-points changes the gradient by 6%.", "By Löwdin's projections in the DFT code, Au's d orbitals hold 9.84 electrons, and dxy + dx²−y² − (dxz + dyz)/2 − dz² is −0.01, with z along the axis of Vzz. These counts move charge from anions to cations, so they compare only between sites with like neighbours, and to about 0.03 electron. A positive imbalance makes Vzz more positive, but uneven p orbitals, which aren't counted, often outweigh it.", "The gradient at Au is less sure than the known error says. Those of linear gold(I) were 11 to 38% too small, and those of square-planar gold(III) up to 1.9 mm/s off, most of all where the measured one is near zero.", "At Mg1 and Mg2, a coarser mesh of k-points may change the gradient by up to a quarter, or by 0.04 × 10²¹ V/m² where it is small."]}, "run_times": {"this_property": ["r²SCAN single point with electric field gradients (12 atoms, 784 k-points): 1.7 min on 4 vCPUs (Intel Xeon).", "r²SCAN single point with electric field gradients on a coarser k-mesh as a check (12 atoms, 384 k-points): 31 s on 4 vCPUs (Intel Xeon).", "r²SCAN single point (12 atoms, 384 k-points): 37 s on 4 vCPUs (Intel Xeon).", "Together these used 11 vCPU-minutes."]}}